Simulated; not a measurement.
{"conductor": "CuAl2 (θ phase)", "space_group": "I4/mcm (140)", "shape": "a free-standing (110) film with both faces ending in Al that, as cut, lies 0.77 Å above the next layer, of Cu", "atoms_in_the_bare_cut's_repeat": "Al26Cu14", "nominal_thickness_nm_at_r²SCAN's_lattice": 2.83, "series": ["The (110) films of CuAl2 (θ phase) with both faces ending in Al that, as cut, lies 0.77 Å above the next layer, of Cu", "Conductors' bare films of about 3 nm in thickness"], "about": "The ballistic conductance counts the channels that are open along the current, with the atoms at rest. It's the most that this perfect periodic structure could pass, with ideal contacts, and isn't a resistivity: a real line conducts far less once it's longer than a mean free path, and roughness can scatter its surface's states most.", "method": "Plane-wave PAW DFT in VASP, in r²SCAN, PBEsol and RPBE, at 450 eV, with the datasets Al and Cu, about 15 Å of vacuum and no dipole correction. The structure is r²SCAN's, and in PBEsol and RPBE it's scaled evenly to that method's own bulk volume, without being relaxed again. The self-consistent run, which gives the work function, has a Gaussian smearing of 0.06 eV, and k-points that span 60 Å or more. In its fixed potential we took the bands and their slopes at 120 k-points in r²SCAN. Our own script then continued each level linearly across its cell of that mesh, found the chemical potential at 300 K, and averaged the number of open channels over the electrons' energies. The bulk's values are calculated likewise, along the same direction. The nominal thickness is that of a layer that holds the conductor's atoms at the bulk's mean volume for an atom. The excess energy is at 0 K, over as much of the bulk crystal as its atoms make, with the rest as Cu metal. That is a lower bound, as the conductor may form a richer compound before it can stand beside that element. 1 fΩ m² is 10⁻¹⁵ Ω m², and one quantum is 77.5 µS.", "structure_found_by": "It's a flat cut through the crystal. It keeps r²SCAN's bulk lattice along its plane, in the shortest repeat. PBEsol relaxed all its atoms, both as cut and from a shaken start with no symmetry. The shaken one ended no lower, to within 11 meV, so r²SCAN then relaxed the other. Longer repeats and other packings weren't searched, so it needn't be the lowest form, and a real film might reconstruct or break up. r²SCAN's relaxation has 0.1 eV of smearing, and k-points that span 40 Å or more. With those it also tried a start with parallel moments and one with mixed signs. No moment of 0.1 μB stayed that lowers the cell by 3 meV, so the final runs start with no spin.", "tests": "Our sums gave free electrons' exact conductance within 1% in one, two and three dimensions, but they can miscount at a node or a small gap, usually upwards, unless the mesh there is very fine. Several metals' bulk conductances are within about 1% of those that a second code, our DFT code, gave by another method, and CoSi's and CuAl2's within 3%. A finer mesh moved most tested bulks' by at most about 1%. In seven films, of Cu, Ru, Mo, NiAl, MoP, CoSi and NbAs, a cutoff of 600 eV, 5 Å more vacuum, denser k-points or a finer mesh for the bands moved r²SCAN's conductance by at most 1.1%, its excess energy by 0.4% and its work function by 0.03 eV (0.7%). ", "lab_check": "The conductance hasn't been checked against measurements. The work functions missed our check, on 24 clean faces of ten elements, in films of 1.5 nm or more, against Derry, Kern and Worth's recommended values (as arXiv:1902.07811 quotes them). On average r²SCAN's were 0.28 eV (5.9%) off, PBEsol's 0.20 eV (4.2%) and RPBE's 0.41 eV (8.7%), mostly too low, where our mark was 5%. Their changes between faces were 38 to 43% off, against a mark of 35%, though about 89% had the right sign.", "results": {"r²SCAN": {"ballistic_conductance_along": {"[001]": {"in_quanta_of_2e2_over_h_per_nm_of_width": 36.4, "per_area_of_the_cross_section_per_fOhm_m2": 0.997, "the_bulk's_per_fOhm_m2": 1.11, "over_the_bulk's": 0.894, "quanta_with_the_chemical_potential_shifted_by_eV": {"-0.2": 33.6, "-0.1": 35.2, "+0.1": 35.3, "+0.2": 34.5}, "conductivity_over_the_bulk's_if_all_states_had_one_lifetime": 0.784}, "[1-1-1]": {"in_quanta_of_2e2_over_h_per_nm_of_width": 31.6, "per_area_of_the_cross_section_per_fOhm_m2": 0.867, "the_bulk's_per_fOhm_m2": 0.955, "over_the_bulk's": 0.908, "quanta_with_the_chemical_potential_shifted_by_eV": {"-0.2": 30.0, "-0.1": 30.5, "+0.1": 30.4, "+0.2": 29.7}, "conductivity_over_the_bulk's_if_all_states_had_one_lifetime": 0.768}}, "density_of_states_at_the_chemical_potential_per_eV_and_atom_of_the_conductor": 0.347, "the_bulk's_density_of_states": 0.309, "work_function_eV": 4.41, "excess_energy_eV_per_atom": 0.066, "excess_energy_per_nominal_surface_J_m2": 1.04}, "PBEsol": {"lengths_scaled_by": 1.0025, "ballistic_conductance_along": {"[001]": {"in_quanta_of_2e2_over_h_per_nm_of_width": 37.4, "per_area_of_the_cross_section_per_fOhm_m2": 1.02, "the_bulk's_per_fOhm_m2": 1.14, "over_the_bulk's": 0.894, "quanta_with_the_chemical_potential_shifted_by_eV": {"-0.2": 35.1, "-0.1": 36.3, "+0.1": 36.3, "+0.2": 35.4}, "conductivity_over_the_bulk's_if_all_states_had_one_lifetime": 0.796}, "[1-1-1]": {"in_quanta_of_2e2_over_h_per_nm_of_width": 32.5, "per_area_of_the_cross_section_per_fOhm_m2": 0.889, "the_bulk's_per_fOhm_m2": 0.983, "over_the_bulk's": 0.904, "quanta_with_the_chemical_potential_shifted_by_eV": {"-0.2": 31.8, "-0.1": 31.7, "+0.1": 31.4, "+0.2": 30.5}, "conductivity_over_the_bulk's_if_all_states_had_one_lifetime": 0.772}}, "density_of_states_at_the_chemical_potential_per_eV_and_atom_of_the_conductor": 0.363, "the_bulk's_density_of_states": 0.327, "work_function_eV": 4.38, "excess_energy_eV_per_atom": 0.073, "excess_energy_per_nominal_surface_J_m2": 1.15}, "RPBE": {"lengths_scaled_by": 1.0202, "ballistic_conductance_along": {"[001]": {"in_quanta_of_2e2_over_h_per_nm_of_width": 37.3, "per_area_of_the_cross_section_per_fOhm_m2": 1.0, "the_bulk's_per_fOhm_m2": 1.13, "over_the_bulk's": 0.888, "quanta_with_the_chemical_potential_shifted_by_eV": {"-0.2": 34.4, "-0.1": 36.3, "+0.1": 36.2, "+0.2": 35.0}, "conductivity_over_the_bulk's_if_all_states_had_one_lifetime": 0.788}, "[1-1-1]": {"in_quanta_of_2e2_over_h_per_nm_of_width": 32.4, "per_area_of_the_cross_section_per_fOhm_m2": 0.87, "the_bulk's_per_fOhm_m2": 0.971, "over_the_bulk's": 0.896, "quanta_with_the_chemical_potential_shifted_by_eV": {"-0.2": 31.9, "-0.1": 32.0, "+0.1": 31.3, "+0.2": 30.2}, "conductivity_over_the_bulk's_if_all_states_had_one_lifetime": 0.766}}, "density_of_states_at_the_chemical_potential_per_eV_and_atom_of_the_conductor": 0.366, "the_bulk's_density_of_states": 0.335, "work_function_eV": 4.21, "excess_energy_eV_per_atom": 0.054, "excess_energy_per_nominal_surface_J_m2": 0.81}}, "agreement_on_the_conductance_per_area": {"[001]": {"range_across_methods_as_percent_of_their_mean": 3, "it_is": "below the bulk's in every method"}, "[1-1-1]": {"range_across_methods_as_percent_of_their_mean": 3, "it_is": "below the bulk's in every method"}}, "inside_the_film": {"about": "In r²SCAN. The shares of the conductance along [001] weigh each state by its projections on the atoms' spheres, which favour d orbitals.", "layers": 27, "spacings_of_the_top_layers_in_the_bulk_and_here_A": [[0.77, 0.488], [0.77, 0.707], [1.349, 1.405]], "percent_of_the_conductance_by_layer_from_the_top": [["Al", 1.6], ["Cu2", 8.6], ["Al", 1.8], ["Al2", 3.3], ["Al", 1.9], ["Cu2", 8.1], ["Al", 1.7], ["Al2", 3.1], ["Al", 1.6], ["Cu2", 7.9], ["Al", 1.6], ["Al2", 3.2], ["Al", 1.6], ["Cu2", 8.0], ["Al", 1.6], ["Al2", 3.2], ["Al", 1.6], ["Cu2", 7.9], ["Al", 1.6], ["Al2", 3.1], ["Al", 1.7], ["Cu2", 8.1], ["Al", 1.9], ["Al2", 3.3], ["Al", 1.8], ["Cu2", 8.6], ["Al", 1.6]], "surface_states": {"about": "States with over three quarters of their weight within 5 Å of the outermost atoms. We haven't tested which of them are topological.", "percent_of_the_conductance": 4, "percent_of_the_atoms_that_lie_there": 45}}, "structure_in_r²SCAN": {"repeat_A": [[4.7938, 0.0, 0.0], [2.3969, 4.2391, 0.0]], "currents'_directions": {"[001]": [1.0, 0.0, 0.0], "[1-1-1]": [0.492, -0.87, 0.0]}, "atoms_A": [["Al", 4.794, 2.12, 7.79], ["Cu", 5.992, 4.239, 8.278], ["Cu", 3.595, 4.239, 8.278], ["Al", 2.397, 2.12, 8.986], ["Al", 4.794, 3.489, 10.391], ["Al", 7.191, 4.99, 10.391], ["Al", 2.397, 2.12, 11.713], ["Cu", 3.595, 4.239, 12.504], ["Cu", 5.992, 4.239, 12.504], ["Al", 4.794, 2.12, 13.272], ["Al", 7.191, 3.467, 14.617], ["Al", 4.794, 5.011, 14.617], ["Al", 4.794, 2.12, 15.981], ["Cu", 5.992, 4.239, 16.738], ["Cu", 3.595, 4.239, 16.738], ["Al", 2.397, 2.12, 17.521], ["Al", 4.794, 3.469, 18.871], ["Al", 7.191, 5.01, 18.871], ["Al", 2.397, 2.12, 20.219], ["Cu", 3.595, 4.239, 21.0], ["Cu", 5.992, 4.239, 21.0], ["Al", 4.794, 2.12, 21.781], ["Al", 7.191, 3.469, 23.129], ["Al", 4.794, 5.01, 23.129], ["Al", 4.794, 2.12, 24.479], ["Cu", 5.992, 4.239, 25.262], ["Cu", 3.595, 4.239, 25.262], ["Al", 2.397, 2.12, 26.019], ["Al", 4.794, 3.467, 27.383], ["Al", 7.191, 5.011, 27.383], ["Al", 2.397, 2.12, 28.728], ["Cu", 3.595, 4.239, 29.496], ["Cu", 5.992, 4.239, 29.496], ["Al", 4.794, 2.12, 30.287], ["Al", 7.191, 3.489, 31.609], ["Al", 4.794, 4.99, 31.609], ["Al", 4.794, 2.12, 33.014], ["Cu", 5.992, 4.239, 33.722], ["Cu", 3.595, 4.239, 33.722], ["Al", 2.397, 2.12, 34.21]]}, "run_times": ["r²SCAN relaxation of a bulk crystal, in VASP, 3 runs (1 to 6 atoms): 18 to 274 s each on 16 vCPUs (AMD EPYC).", "r²SCAN bands of a bulk crystal, in VASP (6 atoms): 454 s on 32 vCPUs (AMD EPYC).", "PBEsol relaxation of a bulk crystal, in VASP, 4 runs (1 to 6 atoms): 5 to 126 s each on 16 vCPUs (AMD EPYC).", "PBEsol bands of a bulk crystal, in VASP (6 atoms): 163 s on 32 vCPUs (AMD EPYC).", "RPBE relaxation of a bulk crystal, in VASP, 4 runs (1 to 6 atoms): 6 to 134 s each on 16 vCPUs (AMD EPYC).", "RPBE bands of a bulk crystal, in VASP (6 atoms): 176 s on 32 vCPUs (Intel Xeon).", "PBEsol relaxation of a film, in VASP, 2 runs (40 atoms): 1,269 to 2,693 s each on 32 vCPUs (AMD EPYC).", "r²SCAN relaxation of a film, in VASP (40 atoms): 2,839 s on 32 vCPUs (AMD EPYC).", "r²SCAN single point of a film, in VASP, 2 runs (40 atoms): 3,259 to 6,953 s each on 32 vCPUs (Intel Xeon).", "r²SCAN bands of a film, in VASP (40 atoms): 15,012 s on 32 vCPUs (Intel Xeon).", "r²SCAN single point of a bulk crystal, in VASP, 2 runs (1 to 6 atoms): 20 to 382 s each on 16 vCPUs (AMD EPYC).", "PBEsol bands of a film, in VASP (40 atoms): 2,944 s on 32 vCPUs (Intel Xeon).", "PBEsol single point of a bulk crystal, in VASP, 2 runs (1 to 6 atoms): 9 to 424 s each on 16 vCPUs (AMD EPYC).", "RPBE bands of a film, in VASP (40 atoms): 3,155 s on 32 vCPUs (Intel Xeon).", "RPBE single point of a bulk crystal, in VASP, 2 runs (1 to 6 atoms): 11 to 441 s each on 16 vCPUs (AMD EPYC, Intel Xeon)."]}